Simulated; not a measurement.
{"formula": "Ca2InAlF8", "space_group": "P2/m", "property": "relaxed structure and formation energy", "method": {"name": "r²SCAN", "program": "dft", "known_error": "On oxides and halides in our tests, it missed measured formation enthalpies by 0.07 eV per atom and volumes by 1% on average. Its competing phases and elements may have used any of our builds. Put on one zero, their energies agreed within 0.13 meV per atom in nine of ten, but about one magnetic run in fifty ended in another state."}, "notes": ["A learned potential took the relaxation's first steps, and DFT finished it. No distortion of lower symmetry was looked for, except any that an order of spins or orbitals brings, so the crystal may be unstable against one.", "The hull is built from a list of measured and predicted phases of these elements, in the same method. Most of those were relaxed by a learned potential and then loosely by DFT, which in a few left the potential's cell as it was.", "A label such as F1 counts that element's sites, in the structure's order.", "Our list of phases has no other structure of this formula, so none was compared.", "The gap of a halide in r²SCAN is typically 25 to 35% too narrow, by our tests."], "values": {"formation_energy_eV_per_atom": -3.606, "energy_above_hull_meV_per_atom": 118, "cohesive_energy_eV_per_atom": 5.04, "band_gap_eV": 2.44, "gap_is_direct": false, "least_direct_gap_eV": 2.85, "density_g_per_cm3": 3.48, "volume_Å3_per_atom": 14.87, "magnetic_order": "none", "dimensions_of_bonding": 3, "is_polar": false, "nearest_neighbours_Å": {"Al–F": 1.8, "Ca–F": 2.25, "In–F": 2.41}, "neighbours": {"Ca": "6 F (2 at 2.25, 2 at 2.26 and 2 at 2.41 Å)", "In": "6 F (2 at 2.41 and 4 at 2.70 Å)", "Al": "6 F (4 at 1.80 and 2 at 1.88 Å) [AlF₆ octahedron]", "F1": "2 Ca at 2.25 Å and 1 In at 2.41 Å", "F2": "1 Al at 1.88 Å and 2 Ca at 2.41 Å", "F3": "1 Al at 1.80 Å, 1 Ca at 2.26 Å and 1 In at 2.70 Å"}, "shortest_distances_of_other_pairs_Å": {"Ca–Ca": 3.52, "In–Al": 3.64, "Ca–Al": 3.9, "Ca–In": 3.96}, "lowest_mixture_of_other_formulas": [{"formula": "CaF2", "space_group": "Fm-3m", "share_of_atoms": 0.5, "formation_energy_eV_per_atom": -4.245, "structure_is_from": "the Materials Project"}, {"formula": "AlF3", "space_group": "R-3c", "share_of_atoms": 0.333, "formation_energy_eV_per_atom": -3.87, "structure_is_from": "the Materials Project"}, {"formula": "InF2", "space_group": "C2/c", "share_of_atoms": 0.125, "formation_energy_eV_per_atom": -2.498, "structure_is_from": "Alexandria"}, {"formula": "In", "share_of_atoms": 0.042}], "energy_above_that_mixture_meV_per_atom": 118}, "structure": {"cell": {"a": 4.91, "b": 7.286, "c": 4.988, "beta": 90.58}, "sites": [["Ca", "2i", 0, 0.2583, 0], ["In", "1g", 0.5, 0, 0.5], ["Al", "1h", 0.5, 0.5, 0.5], ["F", "2m", 0.2268, 0, 0.8987], ["F", "2n", 0.244, 0.5, 0.7773], ["F", "4o", 0.3043, 0.326, 0.3283]], "relaxed_in": "r²SCAN", "before_relaxation": {"source": "a calculated one from the Alexandria database", "space_group": "P2/m", "cell": {"a": 5.01, "b": 7.348, "c": 5.08, "beta": 91.43}, "sites": [["Ca", "2i", 0, 0.2586, 0], ["In", "1g", 0.5, 0, 0.5], ["Al", "1h", 0.5, 0.5, 0.5], ["F", "2m", 0.2086, 0, 0.8747], ["F", "2n", 0.2431, 0.5, 0.7718], ["F", "4o", 0.3068, 0.3256, 0.3245]]}}, "notes_on_the_results": {"notes": ["Through its 6 F, Ca shares edges with 2 Ca, and corners with 4 In and 4 Al. Through its 6 F, In shares edges with 2 Al, and corners with 8 Ca. Through its 6 F, Al shares edges with 2 In, and corners with 8 Ca.", "The formation energy is relative to fcc Ca, tetragonal In, fcc Al and F₂ molecules.", "No moments survive from a start with parallel spins.", "The band gap is indirect, from the zone-boundary point k = (0.5, 0.5, −0.5) to the zone-boundary point k = (0.5, 0, 0). The least direct gap lies at the zone-boundary point k = (0.5, 0.5, 0). Here k is in the reciprocal axes of the conventional cell."]}, "run_times": {"relaxation_and_ground_state": ["The learned potential PET-MAD, first guess at the structure, which DFT may not use (12 atoms): 12 s on 4 vCPUs (AMD EPYC).", "r²SCAN single point, 2 runs (12 atoms): 15 s (60 k-points, spin-polarised) and 20 s (216 k-points) on 4 vCPUs (AMD EPYC).", "r²SCAN relaxation (12 atoms, 60 k-points, 5 steps): 14 s on 4 vCPUs (AMD EPYC).", "r²SCAN single point with band energies (12 atoms, 60 k-points, bands at 116 k-points): 7 s on 16 vCPUs (AMD EPYC).", "r²SCAN single point with band energies, 2 runs (12 atoms, 60 k-points): 12 s (bands at 20 k-points) and 13 s (bands at 61 k-points) on 4 vCPUs (AMD EPYC).", "Together these used 7.6 vCPU-minutes."]}}